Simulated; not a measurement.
{"formula": "C16H12BrNO2", "space_group": "P-1", "property": "relaxed structure and formation energy", "method": {"name": "r²SCAN+rVV10", "program": "dft", "known_error": "On molecular and organic crystals with hydrogen in our tests, none with a Hubbard U, it put 14 formation energies 0.1 eV per atom below their measured enthalpies, and made volumes 5% too small, on average. Its competing phases and elements may have used any of our builds. Put on one zero, their energies agreed within 0.13 meV per atom in nine of ten, but about one magnetic run in fifty ended in another state."}, "notes": ["DFT took every step of the relaxation. No distortion of lower symmetry was looked for, except any that an order of spins or orbitals brings, so the crystal may be unstable against one.", "The hull is built from a list of measured and predicted phases of these elements, in the same method. Most of those were relaxed by a learned potential and then loosely by DFT, which in a few left the potential's cell as it was.", "The formation energy leaves out zero-point energy, which matters with so much hydrogen.", "The cohesive energy is relative to free atoms, and not to free molecules.", "An organic compound can lie far above the hull and still keep, since its bonds change only over high barriers.", "The groups are judged by their atoms' distances, and leave out bonds to metals.", "A label such as C1 counts that element's sites, in the structure's order.", "The formation energy is relative to graphite, H₂ molecules, O₂ molecules, N₂ molecules and solid Br₂.", "Our list of phases has no other structure of this formula, so none was compared.", "In a crystal of molecules, the gap in r²SCAN+rVV10 was typically 35 to 45% narrower than by G₀W₀ in our tests."], "values": {"formation_energy_eV_per_atom": -0.097, "energy_above_hull_meV_per_atom": 256, "cohesive_energy_eV_per_atom": 5.2, "band_gap_eV": 3.02, "gap_is_direct": false, "least_direct_gap_eV": 3.06, "density_g_per_cm3": 1.73, "volume_Å3_per_atom": 9.92, "magnetic_order": "none", "covalent_groups_of_non_metals_per_formula_unit": {"C16H12BrNO2": 1}, "dimensions_of_bonding": 0, "is_polar": false, "nearest_neighbours_Å": {"C–H": 1.08, "C–O": 1.21, "C–C": 1.35, "C–N": 1.38, "C–Br": 1.85}, "neighbours": {"C1": "2 C at 1.35 and 1.44 Å and 1 O at 1.39 Å", "C2, C5, C6, C8, C10, C13, C14, C15 and C16": "1 H at 1.08 to 1.09 Å and 2 C at 1.38 to 1.40 Å (C–C–C 119 to 121°)", "C3 and C7": "3 C at 1.39 to 1.50 Å", "C4": "2 C at 1.39 Å and 1 N at 1.43 Å", "C9": "1 C at 1.35 Å, 1 N at 1.40 Å (C–C–N 109°) and 1 Br at 1.85 Å", "C11": "3 H (2 at 1.09 and 1 at 1.10 Å) and 1 C at 1.50 Å", "C12": "2 O at 1.21 and 1.36 Å and 1 N at 1.38 Å", "H1, H2, H3, H4, H5, H6, H7, H8, H9, H10, H11 and H12": "1 C at 1.08 to 1.10 Å", "O1": "2 C at 1.36 and 1.39 Å (110° apart)", "O2": "1 C at 1.21 Å", "N": "3 C (1 at 1.38, 1 at 1.40 and 1 at 1.43 Å)", "Br": "1 C at 1.85 Å"}, "lowest_mixture_of_other_formulas": [{"formula": "C", "share_of_atoms": 0.469}, {"formula": "H2O", "space_group": "R-3", "share_of_atoms": 0.188, "formation_energy_eV_per_atom": -1.067, "structure_is_from": "the Materials Project"}, {"formula": "NH4Br", "space_group": "P-43m", "share_of_atoms": 0.188, "formation_energy_eV_per_atom": -0.6, "structure_is_from": "the Materials Project"}, {"formula": "CH4", "space_group": "I-43m", "share_of_atoms": 0.156, "formation_energy_eV_per_atom": -0.258, "structure_is_from": "the Materials Project"}], "energy_above_that_mixture_meV_per_atom": 256}, "structure": {"cell": {"a": 5.413, "b": 10.036, "c": 12.123, "alpha": 88.14, "beta": 82.52, "gamma": 76.53}, "sites": [["C", "2i", 0.0183, 0.5024, 0.3168], ["C", "2i", 0.0758, 0.2257, 0.0988], ["C", "2i", 0.0504, 0.3818, 0.3866], ["C", "2i", 0.047, 0.7336, 0.0847], ["C", "2i", 0.103, 0.2869, 0.9953], ["C", "2i", 0.0966, 0.1472, 0.521], ["C", "2i", 0.1002, 0.8563, 0.8757], ["C", "2i", 0.1346, 0.7556, 0.472], ["C", "2i", 0.1545, 0.5467, 0.2273], ["C", "2i", 0.1578, 0.6394, 0.5387], ["C", "2i", 0.12, 0.9246, 0.7642], ["C", "2i", 0.2197, 0.2984, 0.74], ["C", "2i", 0.226, 0.8129, 0.0611], ["C", "2i", 0.2508, 0.8736, 0.9566], ["C", "2i", 0.2827, 0.2831, 0.3807], ["C", "2i", 0.3039, 0.167, 0.447], ["H", "2i", -0.0583, -0.0002, 0.7546], ["H", "2i", 0.1142, 0.0565, 0.5729], ["H", "2i", 0.1942, 0.2406, 0.1609], ["H", "2i", 0.1475, 0.8502, 0.6971], ["H", "2i", 0.2418, 0.3493, 0.9758], ["H", "2i", 0.2972, 0.7699, 0.4142], ["H", "2i", 0.3434, 0.827, 0.1238], ["H", "2i", 0.3382, 0.5645, 0.5337], ["H", "2i", 0.2753, 0.978, 0.7535], ["H", "2i", 0.3877, 0.9374, 0.9381], ["H", "2i", 0.4473, 0.2974, 0.3249], ["H", "2i", 0.485, 0.0921, 0.441], ["O", "2i", 0.2118, 0.4003, 0.6623], ["O", "2i", 0.4012, 0.2025, 0.7437], ["N", "2i", 0.0101, 0.6712, 0.1916], ["Br", "2i", 0.4767, 0.4692, 0.1547]], "relaxed_in": "r²SCAN+rVV10", "before_relaxation": {"source": "a measured one from the Crystallography Open Database", "space_group": "P-1", "cell": {"a": 5.6, "b": 10.424, "c": 12.43, "alpha": 86.63, "beta": 81.77, "gamma": 77.57}, "sites": [["C", "2i", 0.0107, 0.4926, 0.3185], ["C", "2i", 0.0349, 0.2304, 0.0924], ["C", "2i", 0.0381, 0.3763, 0.3907], ["C", "2i", 0.055, 0.7208, 0.0904], ["C", "2i", 0.0729, 0.2957, 0.9943], ["C", "2i", 0.0753, 0.1552, 0.5282], ["C", "2i", 0.1295, 0.8506, 0.8899], ["C", "2i", 0.1386, 0.755, 0.466], ["C", "2i", 0.1436, 0.5358, 0.2302], ["C", "2i", 0.163, 0.6427, 0.5339], ["C", "2i", 0.166, 0.9184, 0.7799], ["C", "2i", 0.2119, 0.3172, 0.7408], ["C", "2i", 0.2211, 0.8021, 0.0716], ["C", "2i", 0.2552, 0.8651, 0.9707], ["C", "2i", 0.2566, 0.2882, 0.388], ["C", "2i", 0.2744, 0.1745, 0.4559], ["H", "2i", 0.0575, 0.0033, 0.7806], ["H", "2i", 0.0878, 0.0802, 0.5732], ["H", "2i", 0.1229, 0.2416, 0.1479], ["H", "2i", 0.1304, 0.8665, 0.7253], ["H", "2i", 0.1846, 0.3511, 0.9844], ["H", "2i", 0.2721, 0.7681, 0.416], ["H", "2i", 0.3101, 0.8149, 0.1262], ["H", "2i", 0.3113, 0.5813, 0.529], ["H", "2i", 0.3341, 0.9286, 0.7637], ["H", "2i", 0.3692, 0.9191, 0.9589], ["H", "2i", 0.394, 0.303, 0.3414], ["H", "2i", 0.4217, 0.1123, 0.4517], ["O", "2i", 0.2108, 0.4137, 0.663], ["O", "2i", 0.3832, 0.224, 0.7452], ["N", "2i", 0.0078, 0.6525, 0.1923], ["Br", "2i", 0.4516, 0.4604, 0.1568]]}}, "measured": ["Measured at an unlisted temperature: a = 5.600 Å, b = 10.424 Å, c = 12.430 Å, α = 86.63°, β = 81.77° and γ = 77.57° (Huang et al., The Journal of organic chemistry, 2015; COD 4036124). The relaxed volume is 9.4% smaller. In the measured cell, the relaxed fractional coordinates put the farthest atom 0.77 Å from its measured place."], "notes_on_the_results": {"notes": ["Its volume ends 9% smaller than in the measured structure from which it began. The calculation leaves out thermal and zero-point expansion.", "The strongest bonds, judged by their lengths, form separate C₁₆H₁₂O₂NBr groups, and the shortest contact between those is H–H at 2.01 Å. Between atoms other than H it is C–O at 3.28 Å.", "Started from a learned potential's guess instead, DFT ends with 58 of the 64 atoms over 0.15 Å from the places that are given, by up to 1.82 Å for H, in a cell that is strained by up to 11%. That is 107 meV higher for all 64 atoms together, though on another k-mesh.", "No moments survive from a start with parallel spins.", "The band gap is indirect, from a point near k = (0.22, 0.37, −0.19) to the zone-boundary point k = (0.5, 0.5, 0.5). The least direct gap lies at the zone-boundary point k = (0.5, 0.5, 0.5). Here k is in the reciprocal axes of the conventional cell."]}, "run_times": {"relaxation_and_ground_state": ["The learned potential PET-MAD, first guess at the structure, which DFT may not use (64 atoms): 95 s on 4 vCPUs (AMD EPYC).", "r²SCAN+rVV10 single point, 2 runs (64 atoms, 16 k-points, spin-polarised): 24 to 43 s each on 16 vCPUs (Intel Xeon).", "r²SCAN+rVV10 relaxation, 6 runs (64 atoms): from 20 s (16 k-points, 2 steps) to 73 s (72 k-points, 2 steps) on 16 vCPUs, summing to 3.9 min.", "r²SCAN+rVV10 single point with band energies, 2 runs (64 atoms, 16 k-points): 19 s (bands at 22 k-points) and 21 s (bands at 82 k-points) on 16 vCPUs.", "Together these used 98 vCPU-minutes."]}}